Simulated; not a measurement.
{"formula": "BaGeTeO6", "space_group": "P312", "property": "point defect", "of": {"defect": "Te vacancy"}, "method": {"name": "r²SCAN supercell at one k-point, searched from several starting structures in PBEsol, corrected for its size, and set against HSE06's band edges", "program": "VASP 6.6.1, with our DFT code for the band edges and the permittivity, and pydefect 0.10.1 for the correction"}, "notes": ["Charges from +4 to −6 were calculated, in a supercell of 72 atoms whose images lie 10.2 Å apart. There, at one mean-value k-point, away from Γ, VASP relaxed 81 defect structures with PBEsol, and then, with r²SCAN, the best at each charge that the defect held. A relaxation stops, often at its first step in the second functional, once it is predicted to gain under 4 meV more in the first or 8 meV in the second, and that gain is counted. One that runs out of steps may have up to 50 meV left. The size correction (after Kumagai and Oba) uses a static permittivity of 7.8 to 10.6 by axis.", "O₂ is taken as no richer than at 1000 K and 1 bar, and all else is at 0 K.", "The remaining notes are on the crystal's structure and ground state.", "The gap in r²SCAN is typically 20 to 30% too narrow, by our tests."], "caution": "Some of these results are doubtful; see the notes after them.", "values": {"host_band_gap_eV": 5.03, "stable_charges": [3, 2, 1, 0, -1, -2, -3, -4], "further_charges_may_be_stable": true, "transition_levels": [{"charges": "+3/+2", "above_valence_band_eV": 0.92, "below_conduction_band_eV": 4.11}, {"charges": "+2/+1", "above_valence_band_eV": 2.13, "below_conduction_band_eV": 2.89}, {"charges": "+1/0", "above_valence_band_eV": 2.37, "below_conduction_band_eV": 2.66}, {"charges": "0/-1", "above_valence_band_eV": 2.61, "below_conduction_band_eV": 2.41}, {"charges": "-1/-2", "above_valence_band_eV": 3.44, "below_conduction_band_eV": 1.58}, {"charges": "-2/-3", "above_valence_band_eV": 4.44, "below_conduction_band_eV": 0.58}, {"charges": "-3/-4", "above_valence_band_eV": 4.48, "below_conduction_band_eV": 0.54}], "formation_energy_with_fermi_level_at_valence_band_top_eV": {"+3": 3.5, "+2": 4.41, "+1": 6.55, "0": 8.91, "-1": 11.53, "-2": 14.97, "-3": 19.41, "-4": 23.89, "-5": 29.52, "-6": 34.85}, "formation_energy_with_fermi_level_in_mid_gap_eV": 8.91, "growth_for_these_energies": {"favours_the_defect": "most", "chemical_potentials_from_elements_at_0_K_eV": {"Te": -1.83}, "in_equilibrium_with": ["O₂ gas at 1000 K and 1 bar", "solid BaGeO₃ from OQMD"]}, "opposite_growth": {"chemical_potentials_from_elements_at_0_K_eV": {"Te": -0.24}, "in_equilibrium_with": ["solid BaGe₄O₉ from the Materials Project", "solid BaTe₃O₇ from the Materials Project", "solid Ba₃Te₄O₁₁ from the Materials Project"], "adds_to_formation_energy_eV": 1.59}, "unpaired_electrons": {"+3": 1, "+2": 0, "+1": 1, "0": 0, "-1": 1, "-2": 0, "-3": 1, "-4": 0}, "capture_of_a_carrier": {"charge_before": -1, "captures": "hole", "zero_phonon_line_eV": 2.61, "relaxation_energy_eV": 1.46, "mean_phonon_energy_meV": null, "huang_rhys_factor": null, "classical_barrier_to_nonradiative_capture_eV": null, "emission_peak_if_radiative_eV": 1.15, "emission_width_at_300_K_eV": 0.68}}, "structure": {"cell": {"a": 5.11, "c": 5.848}, "sites": [["Ba", "1a", 0, 0, 0], ["Ge", "1d", "1/3", "2/3", 0.5], ["Te", "1f", "2/3", "1/3", 0.5], ["O", "6l", 0.0039, 0.3885, 0.6856]], "relaxed_in": "r²SCAN", "starting_structure": "a calculated one, made by putting other elements into a structure from the Materials Project or the Crystallography Open Database and relaxing it with the learned potential PET-OMat"}, "ground_state": {"method": "r²SCAN", "program": "our DFT code", "energy_above_hull_meV_per_atom": 0, "magnetic_order": "none"}, "notes_on_the_results": {"notes": ["Aligned by the mean electrostatic potential, HSE06's valence-band top lies 0.80 eV below r²SCAN's, and its conduction-band bottom 0.33 eV above r²SCAN's, whose gap is 3.89 eV with the supercell's settings. These values leave out spin–orbit coupling, which hardly changes the ground state's gap. Unless it is said below, a deep level stays put while those edges move, so its depth changes by that edge's shift.", "At a charge of −4, one O atom nearby moves 1.1 Å towards the site, and then has 1 O at 1.48 Å, while 7 other O atoms move 0.6 to 1.0 Å. At a charge of −3, with one unpaired electron and 60% of the atoms' spin on one O, one O atom nearby moves 1.1 Å away from the site, and then has 1 Ge at 1.73 Å and 1 Ba at 2.49 Å, while 7 other O atoms move 0.6 to 1.0 Å, and two O have formed a bond of 1.45 Å. At a charge of −2, one O atom nearby moves 2.2 Å, into the empty site, and then has 2 O at 1.42 to 1.47 Å. At a charge of −1, with one unpaired electron and 89% of the atoms' spin on two O, one O atom nearby moves 2.4 Å, into the empty site, and then has 2 O at 1.41 to 1.45 Å. At a charge of 0, one O atom nearby moves 2.4 Å, and then has 1 O at 1.47 Å, while one other O atom moves 1.6 Å, and 4 atoms have between them formed 3 O–O bonds of 1.42 to 1.47 Å.", "At a charge of +4 it or the atoms near it can rearrange, but the best such structure that was found seems to miss being stable by 0.15 eV (which isn't settled) where it comes nearest: one O atom nearby moves 1.6 Å, and then has 2 O at 1.37 Å, while 2 other O atoms move 1.1 to 1.4 Å, and 6 atoms have between them formed 4 O–O bonds of 1.36 to 1.39 Å.", "At a charge of −1 the defect can capture a hole from the valence-band top, which frees 2.61 eV. The atoms then rearrange, by 18.5 amu^½ Å in mass-weighted distance, and give 1.46 eV to phonons, so the emission peaks at 1.15 eV. Of that relaxation, 0.40 eV is the correction for the cell's size, mostly for the ions' polarisation beyond it. The motion and its forces are only those within the cell. An atom moves by 1.5 Å or more, so that distance is too long if a like site lies nearer. By the forces that set off that motion, the phonons' mean energy is 31 meV, and so the Huang–Rhys factor is 47. That makes the band 0.50 eV wide at half its height in the cold, and 0.68 eV at 300 K. The two states' parabolas cross 0.23 eV up, which is the classical barrier to capture without light. Any error in HSE06's gap passes into these energies. One pair of parabolas doesn't describe so long a move, so the phonons' energy, the Huang–Rhys factor and the barrier can't be trusted. The hole is taken from its band's edge, though by this method it first traps itself in this crystal, by 0.95 eV, which would lower the zero-phonon line by as much. In our tests in GaN, this method's emission peaks were 0.15 to 0.9 eV too low.", "At a charge of −4 at least one starting structure didn't settle, or rearranged the whole cell, and is left out. At a charge of −4 or above, the vacancy's holes can bond the anions around it in many ways. So further starting structures brought those anions together, or moved one towards the empty site. The most promising new structures, if any, were also relaxed in r²SCAN, and count where it finds them clearly lower. A still lower one isn't ruled out.", "This method gives each carrier all of its band edge's move from r²SCAN to HSE06, or none of it, though a carrier may really take a part. Carriers that several atoms near the defect share are given none, which may leave the calculated state too low at a charge of +4 and +3. So the energy at a charge of +4 turns on that, and isn't settled.", "These numbers aren't settled, and are only for information. With the Fermi level at the valence-band top, the formation energy came out at 3.64 eV at a charge of +4.", "The size correction reaches 9.2 eV, so the energy at a charge of −3, −4, −5 and −6 is less sure. By this method, the last hole at a charge of +3 is bound hardly more deeply, if at all, than one that traps itself in the perfect crystal, which gains 0.95 eV with its self-interaction avoided. So it may belong or pass to the host, and that charge may not be stable. By this method, the last electron at a charge of −3 and −4 is bound hardly more deeply, if at all, than one that traps itself in the perfect crystal, which gains 0.48 eV with its self-interaction avoided. So it may belong or pass to the host, and those charges may not be stable. The charges +1 and −3 are stable by 0.12 eV at most, which is within this method's error, so they may not all be stable. Its structure at a charge of +3, +2 and +1 isn't described here, and may differ by bonds that are broken or made. Only the nearest neighbours are listed, so longer bonds may be left out. HSE06 often makes so wide a gap too narrow, by a few tenths of an eV or, in the widest, by over 2 eV, so levels may lie further from one edge or both than is given, and one just inside the true gap may be missed. The edges' error also passes into the formation energies of charged states, and of those with a shallow or localised carrier.", "Another form of this crystal is 3 meV per atom lower, so this one may be unstable to a distortion that this supercell can't hold."], "on_the_method": {"known_error": "This sort of defect wasn't checked systematically, but donors' levels deeper than 0.1 eV were 0.4 eV from measured ones on average, and anion vacancies' 0.6 eV; formation energies were 0.5 eV off for Schottky and Frenkel pairs, nearly all in halides, and a like calculation of neutral oxygen vacancies was 0.8 eV off."}}, "run_times": {"this_property": ["Our DFT code, r²SCAN single point (9 atoms, 81 k-points): 8 s on 4 vCPUs (Intel Xeon).", "Our DFT code, HSE06 single point with band energies (9 atoms, 4×4×4 k-mesh, bands at 1 k-point): 23 s on 16 vCPUs (AMD EPYC).", "Our DFT code, r²SCAN single point with band energies (9 atoms, 180 k-points, bands at 4 k-points): 15 s on 4 vCPUs (AMD EPYC).", "Our DFT code, r²SCAN DFPT Γ-point phonons, permittivity and Born charges with their ground state (9 atoms, 81 k-points, further k-points of its own for the field's response): 20 s on 16 vCPUs (AMD EPYC).", "pydefect, finite-size charge corrections, 94 runs: 1 to 4 s each on 4 vCPUs, summing to 3.2 min.", "Its runs, timed or not, include those on the perfect crystal, and any on an element, but not those behind its hull of competing phases."]}}